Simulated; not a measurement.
{"formula": "CuF2", "space_group": "P2_1/c", "property": "magnetic ground state among collinear orders", "method": {"name": "r²SCAN", "program": "dft", "known_error": "On insulators without a U in our tests, it told rightly whether a magnet has a net moment or is an antiferromagnet in 124 of 135, missed measured ordered moments by 0.4 μB on average, and gave an order to 9 of 22 that really have none. Its competing phases and elements may have used one too. Put on one zero, their energies agreed within 0.13 meV per atom in nine of ten, but about one magnetic run in fifty ended in another state."}, "notes": ["The moments are spins alone, and a site's is that within a sphere whose radius is about 0.4 of its atom's shortest bond."], "caution": "Some of these results are doubtful; see the notes after them.", "structure": {"cell": {"a": 3.331, "b": 4.528, "c": 5.304, "beta": 120.6}, "sites": [["Cu", "2a", 0, 0, 0], ["F", "4e", 0.2486, 0.2, 0.791]], "relaxed_in": "r²SCAN", "starting_structure": "a calculated one from the Open Quantum Materials Database"}, "values": {"magnetic_order": "antiferromagnetic", "kind_of_order_is_decided_in_this_method": true, "net_moment_μB_per_formula_unit": 0.0, "site_moments_μB": {"Cu": [0.74, -0.74]}, "list_of_orders_from_another_structure_or_filling": [{"order": "the ground state's order (spins opposed in all of the Cu–Cu pairs at 3.29 Å, half at 3.59 Å and half at 4.51 Å)", "energy_meV_per_magnetic_atom": -13.5}, {"order": "spins opposed in none of the Cu–Cu pairs at 3.29 Å, all at 3.59 Å and none at 4.51 Å", "energy_meV_per_magnetic_atom": -12.8}, {"order": "spins opposed in all of the Cu–Cu pairs at 3.29 Å, half at 3.59 Å and none at 4.51 Å", "energy_meV_per_magnetic_atom": -11.4}, {"order": "spins opposed in none of the Cu–Cu pairs at 3.29 Å, half at 3.59 Å and half at 4.51 Å", "energy_meV_per_magnetic_atom": -11.2}, {"order": "parallel spins", "energy_meV_per_magnetic_atom": 0}]}, "measured": ["The measured magnetic order is antiferromagnetic, at 1.9 K, by neutron diffraction, on a powder (Chatterji and Hansen, arXiv:1106.1349, 2011).", "The measured ordered moment of its Cu atoms is 0.75 μB, at 1.9 K, by neutron diffraction, on a powder (Chatterji and Hansen, arXiv:1106.1349, 2011).", "A real order can be non-collinear, or repeat over a longer distance than any of the few arrangements that are calculated.", "An ordered moment that is measured by neutrons includes the orbital part, and in an antiferromagnet is lowered by zero-point fluctuations of the spins, while a calculated one is the spin within a sphere."], "ground_state": {"method": "r²SCAN", "program": "dft", "energy_above_hull_meV_per_atom": 0}, "notes_on_the_results": {"notes": ["By their coarse meshes of k-points, the list's energies can be several meV off.", "The runs in the list of orders had another structure, spin state or filling of the orbitals than the ground state, so their energies don't measure the coupling of its spins.", "The crystal's relaxation began in space group P4_2/mnm with 6 atoms in the primitive cell, and didn't keep that symmetry.", "Only estimates put some other structures of this formula higher, so one may still be lower. They rest partly on a stored DFT result in the DFT code's r²SCAN, and partly on a structure that a learned potential relaxed, and DFT didn't.", "Spins are opposed in all of the Cu–Cu pairs at 3.33 Å and in all at 3.49 Å. The spins form alternating (1 0 −2) layers, 2.5 Å apart. In the usual tetragonal axes of the undistorted crystal, they are (101) layers.", "This is the lowest state found from 13 collinear starts. The list's distances and energies, per Cu, are from rougher runs with fewer k-points, on the structure to which parallel spins first relaxed. With the two compared states relaxed and with the full k-points, this state lies 27 meV per Cu below parallel spins. The list leaves out further states, from −10.0 up. In the list, the state at 0 is a metal.", "Parallel spins gain 58 meV per Cu by a distortion that changes the crystal's symmetry, to which an opposed order led, and the comparison allows for that.", "Without a U, the gap in r²SCAN of a compound with moments on an open d shell can be several times too narrow."]}}